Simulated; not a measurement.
{"formula": "Hf4NiCu", "space_group": "P4/mmm", "property": "magnetic ground state among collinear orders", "method": {"name": "r²SCAN", "program": "dft", "known_error": "On metals of V to Ni other than oxides and halides in our tests, it told rightly whether a magnet has a net moment or is an antiferromagnet in 82 of 96, made strong magnets' net moments 14% too large on average, and gave moments to 13 of 22 that have no magnetic order. Its competing phases and elements may have used any of our builds. Put on one zero, their energies agreed within 0.13 meV per atom in nine of ten, but about one magnetic run in fifty ended in another state."}, "notes": ["The moments are spins alone, and a site's is that within a sphere whose radius is about 0.4 of its atom's shortest bond.", "Plain r²SCAN's moments in the antiferromagnetic metals that we tested were about right where the measured ones are large, but 1 to 2 μB too high where those are about 2 μB or less. Plain r²SCAN also gives moments, small or large, to many metals that have no magnetic order."], "caution": "Some of these results are doubtful; see the notes after them.", "values": {"magnetic_order": "antiferromagnetic", "kind_of_order_is_decided_in_this_method": false, "net_moment_μB_per_formula_unit": 0.0, "site_moments_μB": {"Ni": [0.2, -0.2]}, "list_of_orders": [{"order": "the ground state's order (spins opposed in all of the Ni–Ni pairs at 3.17 Å and none at 10.85 Å)", "energy_meV_per_magnetic_atom": -0.1}, {"order": "parallel spins (0.1 μB on Ni)", "energy_meV_per_magnetic_atom": 0}, {"order": "spins opposed in all of the Ni–Ni pairs at 3.17 Å and all at 10.85 Å", "energy_meV_per_magnetic_atom": 0.0}, {"order": "no moments", "energy_meV_per_magnetic_atom": 0.7}]}, "structure": {"cell": {"a": 3.167, "c": 10.85}, "sites": [["Hf", "2g", 0, 0, 0.3399], ["Hf", "2h", 0.5, 0.5, 0.1485], ["Ni", "1a", 0, 0, 0], ["Cu", "1d", 0.5, 0.5, 0.5]], "relaxed_in": "r²SCAN", "starting_structure": "a calculated one from the Alexandria database"}, "ground_state": {"method": "r²SCAN", "program": "dft", "energy_above_hull_meV_per_atom": 26}, "notes_on_the_results": {"notes": ["By their coarse meshes of k-points, the list's energies can be several meV off.", "The magnetic order is undecided, since the lowest states are too close to rank with confidence. The values are for one of them. Spins are opposed in all of the Ni–Ni pairs at 3.17 Å and in none at 4.48 Å. The spins form alternating (110) layers, 2.2 Å apart. Only some starts reach its moments, and DFT often gives such a metal moments that the real one lacks, so this one's may not be real.", "This is the lowest state found from seven collinear starts. The list's distances and energies, per Ni, are from rougher runs with fewer k-points, on the structure relaxed from parallel spins. With the full k-points, and relaxed only where that promised a gain, this state lies 1.3 meV per Ni below the state without moments. Relaxing this order promised next to no gain, so its structure is the one to which the parallel start relaxed.", "Its bands and formation energy have no values with spin–orbit coupling, since the further runs for that didn't find the crystal's magnetic state again.", "The sizes of their spin moments in μB with the coupling, and in brackets without it, are: Ni 0.11 (0.19), net 0.00 (0.27) per formula unit."]}}